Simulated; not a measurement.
{"formula": "Tl2FeP2O6", "space_group": "C2/m", "property": "altermagnetism and spin splitting", "method": {"name": "r²SCAN+U (U = 2.5 eV on Fe)", "program": "dft", "known_error": "Its classing of a given order agreed with a second analysis for all 137 antiferromagnets in our tests, so it is as sure as the calculated order and structure."}, "notes": ["The values leave out spin–orbit coupling.", "The remaining notes are on the crystal's structure and ground state.", "In our tests on oxides, the gap in r²SCAN with a U missed measured ones by 0.5 eV on average, and was about as often too wide as too narrow.", "With spin–orbit coupling a gap in r²SCAN+U is usually too narrow, so it needn't be nearer the real one than the gap without.", "r²SCAN+U can choose the wrong magnetic order, or give one to a crystal that really has none."], "values": {"is_altermagnet": false, "largest_spin_moment_within_a_sphere_μB": 3.5}, "structure": {"cell": {"a": 9.759, "b": 5.788, "c": 6.461, "beta": 122.18}, "sites": [["Tl", "4i", 0.2243, 0, 0.6721], ["Fe", "2a", 0, 0, 0], ["P", "4i", 0.4292, 0, 0.2975], ["O", "4i", 0.2507, 0, 0.2235], ["O", "8j", 0.0246, 0.2791, 0.7819]], "relaxed_in": "r²SCAN+U (U = 2.5 eV on Fe)", "starting_structure": "a calculated one from the Alexandria database"}, "ground_state": {"method": "r²SCAN+U", "program": "dft", "energy_above_hull_meV_per_atom": 50, "magnetic_order": "antiferromagnetic"}, "notes_on_the_results": {"notes": ["In the calculated order, spins are parallel out to 5.79 Å, and opposed in all of the Fe–Fe pairs at 6.35 Å and in all at 6.46 Å. The real crystal's pattern can be another.", "It isn't an altermagnet, since a translation takes one spin's atoms to the other's, which makes the two spins' bands the same at every k-point. None of the orders that were searched is one."]}}